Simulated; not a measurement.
{"formula": "Na2B2Se7", "space_group": "C2/c", "property": "orbital make-up of the electronic states", "method": {"name": "r²SCAN, with Löwdin's projections of the states", "program": "our DFT code", "known_error": "In our tests on 61 crystals, our DFT code and VASP agreed within 0.05 eV on a centre and 1 point on a share nine times in ten, but another choice of orbitals often changes a share by 10 to 60% of itself, and typically moves a centre by 0.1 eV, or by 0.3 for an early metal's d and 0.7 for a metal's p."}, "notes": ["Our DFT code projects the states on free atoms' orbitals, made orthogonal by Löwdin's method, and our own script averages over energy, so counts and shares are approximate.", "A shell's centre is the mean energy of the middle 80% of its filled states, over all its element's atoms, and its marks are the means around their 10% and 90% points. Its count includes its share of the bonds, so a formally empty shell has one too.", "Energies are from the valence-band top, and states are counted down to −17 eV. A shell may have gaps between its marks, so its centre is a mean and needn't be a level. Weight in a distant band can pull a mark far out, and the centre too.", "The shares of the highest filled and the lowest empty state are means over any states that are degenerate with them. Those within 0.3 eV can differ, since a flatter band nearby can outweigh that state.", "The rest of the states lies in shells that aren't named, such as most elements' outer s, or in no orbital, as between the atoms. Most metals' empty p shells aren't projected on, so their neighbours' counts and shares take in part of that weight.", "These states are calculated without spin–orbit coupling, which would split Se 4p.", "The remaining notes are on the crystal's structure and ground state.", "The gap in r²SCAN is typically 20 to 30% too narrow, by our tests."], "values": {"filled_shells": {"B 2p": {"electrons_per_atom": 2.4, "centre_eV": null, "lower_mark_eV": null, "upper_mark_eV": -1.8}, "Se 4p": {"electrons_per_atom": 4.3, "centre_eV": -2.66, "lower_mark_eV": -6.2, "upper_mark_eV": -0.5}}, "shares_within_0.3_eV_of_the_valence_band_top_percent": {"Se 4p": 94, "B 2p": 2, "the rest": 4}, "shares_within_0.3_eV_of_the_conduction_band_bottom_percent": {"Se 4p": 78, "B 2p": 4, "the rest": 18}, "shares_of_the_highest_filled_state_percent": {"Se 4p": 94, "B 2p": 1, "the rest": 5}, "shares_of_the_lowest_empty_state_percent": {"Se 4p": 75, "B 2p": 5, "the rest": 20}}, "structure": {"cell": {"a": 14.981, "b": 6.766, "c": 11.95, "beta": 119.25}, "sites": [["Na", "8f", 0.1081, 0.2193, 0.0402], ["B", "8f", 0.1175, 0.2824, 0.3501], ["Se", "4e", 0, 0.4795, 0.25], ["Se", "8f", 0.0868, 0.003, 0.2753], ["Se", "8f", 0.1227, 0.3172, 0.5224], ["Se", "8f", 0.2378, 0.3886, 0.3323]], "relaxed_in": "r²SCAN", "starting_structure": "a measured one from the Crystallography Open Database"}, "ground_state": {"method": "r²SCAN", "program": "our DFT code", "energy_above_hull_meV_per_atom": 0, "magnetic_order": "none"}, "notes_on_the_results": {"notes": ["Part of B 2p lies far down, among the s bands, which pull its lower mark down to −13.6 eV, and can pull its centre too, which comes out at −5.91 eV, so neither is given as a value."]}, "run_times": {"this_property": ["Our DFT code, r²SCAN single point with density of states (22 atoms, 5×5×5 k-mesh, 10×10×10 k-mesh for the density of states): 2.4 min on 16 vCPUs (AMD EPYC)."]}}